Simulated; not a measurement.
{"formula": "Ba3Ir(CN)3", "space_group": "P6_3/m", "property": "large polarons", "method": {"name": "r²SCAN, by Fröhlich's model and Feynman's solution of it, from the band masses, the Born charges and the vibrations at Γ", "program": "dft", "known_error": "In our tests on six simple semiconductors and halides, the electrons' coupling lay within 20% of the value that follows from measurements in five (listed by Devreese, arXiv:cond-mat/0004497) and was half of it in CuCl (whose measured phonon we took from memory), and holes, edges of d or f bands and compounds of Pb, Bi or Po weren't tested."}, "notes": ["Spin–orbit coupling is left out. Where an edge is made of the levels of Ir, other than s levels, it can change that carrier's mass severalfold, and the other values change with the mass.", "Masses are in electron masses, at the polar phonons' energy from each band edge, and α is the Fröhlich coupling. The model leaves out short-range forces, which can trap a carrier whatever its α."], "caution": "Some of these results are doubtful; see the notes after them.", "structure": {"cell": {"a": 9.267, "c": 5.793}, "sites": [["Ba", "6h", 0.3757, 0.0715, 0.25], ["Ir", "2c", "1/3", "2/3", 0.25], ["C", "6h", 0.1477, 0.6994, 0.25], ["N", "6h", 0.0303, 0.7262, 0.25]], "relaxed_in": "r²SCAN", "starting_structure": "a calculated one from the Materials Project"}, "values": {"electron_frohlich_coupling": 1.92, "electron_polaron_binding_meV": 58, "electron_polaron_mass_m_e": 0.92, "hole_frohlich_coupling": 3.08, "hole_polaron_binding_meV": 97, "hole_polaron_mass_m_e": 3.6, "mean_longitudinal_polar_phonon_meV": 30}, "ground_state": {"method": "r²SCAN", "program": "dft", "energy_above_hull_meV_per_atom": 0, "magnetic_order": "none"}, "notes_on_the_results": {"notes": ["ε∞ is 5.61 and ε₀ is 13.4, and 1/ε∞ − 1/ε₀, as a mean over directions, is 0.104. The longitudinal polar modes that screen most lie between 16 and 72 meV. One mean stands for them only roughly.", "Electrons, at Γ: the conductivity mass is 0.62, and α uses ⟨√m⟩² = 0.66. Summed over the polar modes, α is 1.92, and with a mean phonon of 30 meV the length √(ħ/2mω) is 14.0 Å. The polaron is bound by 58.3 meV, and its mass is 0.92.", "Holes, at H: the conductivity mass is 1.7, and α uses ⟨√m⟩² = 1.8, over 2 bands. Summed over the polar modes, α is 3.08, and with a mean phonon of 30 meV the length √(ħ/2mω) is 8.4 Å. The polaron is bound by 97.5 meV, and its mass is 3.6. With the band's anisotropy, the coupling is taken to add to the polaron's mass as α = 3.51 would in a round band. The bands' mixing, which is left out, would make the polaron heavier. By direction and band, the masses run from about 0.81 to 4.6 or more, so one mass stands for them only roughly.", "With so narrow a calculated gap, ε∞ and a light band's mass can be far off, and the polarons' values with them.", "The remaining notes are on the crystal's structure and ground state.", "At its size, the gap in r²SCAN is typically 20 to 40% too narrow, by our tests, and can be under half the real one."]}, "run_times": {"this_property": ["r²SCAN DFPT Γ-point phonons, permittivity and Born charges with their ground state (20 atoms, 96 k-points, further k-points of its own for the field's response): 99 s on 16 vCPUs (AMD EPYC).", "r²SCAN single point with band energies, 2 runs (20 atoms, 96 k-points): 14 s (bands at 49 k-points) and 17 s (bands at 71 k-points) on 16 vCPUs (AMD EPYC).", "r²SCAN single point with band energies (20 atoms, 96 k-points, bands at 1 k-point): 20 s on 4 vCPUs (AMD EPYC).", "Together these used 36 vCPU-minutes."]}}